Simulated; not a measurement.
{"formula": "Ca2Ir4GaSi3", "space_group": "P-4m2", "property": "orbital make-up of the electronic states", "method": {"name": "r²SCAN, with Löwdin's projections of the states", "program": "our DFT code", "known_error": "In our tests on 61 crystals, our DFT code and VASP agreed within 0.05 eV on a centre and 1 point on a share nine times in ten, but another choice of orbitals often changes a share by 10 to 60% of itself, and typically moves a centre by 0.1 eV, or by 0.3 for an early metal's d and 0.7 for a metal's p."}, "notes": ["Our DFT code projects the states on free atoms' orbitals, made orthogonal by Löwdin's method, and our own script averages over energy, so counts and shares are approximate.", "A shell's centre is the mean energy of the middle 80% of its filled states, over all its element's atoms, and its marks are the means around their 10% and 90% points. Its count includes its share of the bonds, so a formally empty shell has one too.", "Energies are from the Fermi level, and states are counted down to −12 eV, or −17 for Ga 4s, Ga 4p and Si 3p. A shell may have gaps between its marks, so its centre is a mean and needn't be a level. Weight in a distant band can pull a mark far out, and the centre too.", "Densities of states are of both spins, and are converged to about 5%, except beside narrow peaks and in dips. Those at the Fermi level are averaged over about 0.1 eV, so beside a steep edge they take in its tail.", "The rest of the states lies in shells that aren't named, such as most elements' outer s, or in no orbital, as between the atoms. Most metals' empty p shells aren't projected on, so their neighbours' counts and shares take in part of that weight.", "The empty d shell of Ca is projected on for the shares, and not for the counts.", "The d shell of Ca is wide enough to take in part of the neighbours' states, so its weight at the Fermi level can be too high.", "These states are calculated without spin–orbit coupling, which would split Ir 5d."], "values": {"filled_shells": {"Ir 5d": {"electrons_per_atom": 8.2, "centre_eV": -3.33, "lower_mark_eV": -5.8, "upper_mark_eV": -1.6}, "Ga 4s": {"electrons_per_atom": 1.2, "centre_eV": -7.32, "lower_mark_eV": -10.3, "upper_mark_eV": -2.5}, "Ga 4p": {"electrons_per_atom": 2.2, "centre_eV": -4.21, "lower_mark_eV": -8.9, "upper_mark_eV": -0.7}, "Si 3p": {"electrons_per_atom": 2.9, "centre_eV": -4.35, "lower_mark_eV": -6.7, "upper_mark_eV": -1.1}}, "states_at_the_fermi_level_per_eV_per_atom": 0.37, "mean_states_per_eV_per_atom_in_ranges_from_the_fermi_level": {"−1.5 to 0 eV": 0.35, "−0.3 to 0 eV": 0.34, "0 to 0.3 eV": 0.4, "0 to 1.5 eV": 0.43}, "shares_at_the_fermi_level_percent": {"Ir 5d": 36, "Si 3p": 23, "Ca 3d": 15, "Ga 4p": 9, "Ga 4s": 2, "the rest": 15}, "states_at_the_fermi_level_per_eV_per_atom_of_its_element": {"Ca 3d": 0.28, "Ir 5d": 0.34, "Ga 4s": 0.057, "Ga 4p": 0.34, "Si 3p": 0.29}}, "structure": {"cell": {"a": 4.126, "c": 9.973}, "sites": [["Ca", "2g", 0, 0.5, 0.249], ["Ir", "1a", 0, 0, 0], ["Ir", "1b", 0.5, 0.5, 0], ["Ir", "2g", 0, 0.5, 0.6354], ["Ga", "1c", 0.5, 0.5, 0.5], ["Si", "1d", 0, 0, 0.5], ["Si", "2g", 0, 0.5, 0.8754]], "relaxed_in": "r²SCAN", "starting_structure": "a calculated one from the Alexandria database"}, "ground_state": {"method": "r²SCAN", "program": "our DFT code", "energy_above_hull_meV_per_atom": 35, "magnetic_order": "none"}, "notes_on_the_results": {"notes": ["Within 1.5 eV of the Fermi level the density of states, per eV and atom and averaged over about 0.1 eV, is highest (0.58) at +0.40 eV. Within 1.5 eV of the Fermi level it is lowest (0.31) at −0.40 eV."]}, "run_times": {"this_property": ["Our DFT code, r²SCAN single point with density of states, 2 runs (10 atoms, 324 k-points, 1,792-point k-mesh for the density of states): 23 to 24 s each on 16 vCPUs (AMD EPYC).", "Of these, the runs added for the analysis of the shells (methods run: r²SCAN) used 6.1 vCPU-minutes.", "Of these, the runs added for the analysis of the Fermi level (methods run: r²SCAN) used 6.4 vCPU-minutes.", "A calculation may also rest on runs that weren't added for it."]}}